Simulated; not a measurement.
{"formula": "Mg3RhIr2Ga3", "space_group": "P-62m", "property": "Mössbauer parameters", "of": {"nucleus": "193Ir"}, "method": {"name": "r²SCAN", "program": "dft", "known_error": "These runs use's own PAW data, which differ from the ground state's."}, "notes": ["Spin–orbit coupling is left out, which can move the gradients at and beside Ir. In our tests it moved some heavy elements' by next to nothing, and Bi's in Bi₂Se₃ by over half.", "The line was fitted to shifts from −2.26 to +0.26 mm/s, so one outside that range may be further off."], "values": {"sites": {"Ir": {"isomer_shift_mm_per_s": 0.29, "quadrupole_splitting_mm_per_s": -0.48, "Vzz_1e21_V_per_m2": -3.1, "asymmetry": 0, "Vzz_axis": "along c"}}}, "structure": {"cell": {"a": 7.256, "c": 3.053}, "sites": [["Mg", "3f", 0.3797, 0, 0], ["Rh", "1a", 0, 0, 0], ["Ir", "2d", "1/3", "2/3", 0.5], ["Ga", "3g", 0.7107, 0, 0.5]], "relaxed_in": "r²SCAN", "starting_structure": "a calculated one from the Alexandria database"}, "ground_state": {"method": "r²SCAN", "program": "dft", "energy_above_hull_meV_per_atom": 64, "magnetic_order": "none"}, "notes_on_the_results": {"notes": ["The parameters are for atoms at rest. Velocities are for the γ ray of 73 keV. The splitting has the sign of eQVzz, for the ground level's tabulated quadrupole moment Q of +751 mb (Stone, IAEA, INDC(NDS)-0833, 2021).", "By Löwdin's projections in the DFT code, Ir's d orbitals hold 8.44 electrons, and dxy + dx²−y² − (dxz + dyz)/2 − dz² is 0.00, with z along the axis of Vzz. These counts move charge from anions to cations, so they compare only between sites with like neighbours, and to about 0.03 electron. A positive imbalance makes Vzz more positive, but uneven p orbitals, which aren't counted, often outweigh it.", "The isomer shift is against Ir metal, from the density at the nucleus by a straight line that is fitted to the measured shifts of 7 sites. So few sites make the known error itself unsure, and five of them are complex ions, which we calculated in salts of our own choice."]}, "run_times": {"this_property": ["r²SCAN single point with electric field gradients (9 atoms, 3,888 k-points): 2.6 min on 4 vCPUs (Intel Xeon).", "r²SCAN single point with electric field gradients on a coarser k-mesh as a check (9 atoms, 1,701 k-points): 61 s on 4 vCPUs (Intel Xeon).", "r²SCAN single point (9 atoms, 784 k-points): 28 s on 4 vCPUs (AMD EPYC).", "Together these used 16 vCPU-minutes."]}}